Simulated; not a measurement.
{"formula": "Mg6CuZn", "space_group": "I4/mmm", "property": "orbital make-up of the electronic states", "method": {"name": "r²SCAN, with Löwdin's projections of the states", "program": "our DFT code", "known_error": "In our tests on 61 crystals, our DFT code and VASP agreed within 0.05 eV on a centre and 1 point on a share nine times in ten, but another choice of orbitals often changes a share by 10 to 60% of itself, and typically moves a centre by 0.1 eV, or by 0.3 for an early metal's d and 0.7 for a metal's p."}, "notes": ["Our DFT code projects the states on free atoms' orbitals, made orthogonal by Löwdin's method, and our own script averages over energy, so counts and shares are approximate.", "A shell's centre is the mean energy of the middle 80% of its filled states, over all its element's atoms, and its marks are the means around their 10% and 90% points. Its count includes its share of the bonds, so a formally empty shell has one too.", "In our tests against measurement (in arXiv:1505.05245 and arXiv:2007.11150), r²SCAN put the d states of Zn and Cd 1.6 to 3.2 eV too high.", "Energies are from the Fermi level, and states are counted down to −12 eV, or −17 for Zn 3d. A shell may have gaps between its marks, so its centre is a mean and needn't be a level. Weight in a distant band can pull a mark far out, and the centre too.", "Densities of states are of both spins, and are converged to about 5%, except beside narrow peaks and in dips. Those at the Fermi level are averaged over about 0.1 eV, so beside a steep edge they take in its tail."], "caution": "Some of these results are doubtful; see the notes after them.", "values": {"filled_shells": {"Cu 3d": {"electrons_per_atom": 9.9, "centre_eV": -3.28, "lower_mark_eV": -3.7, "upper_mark_eV": -2.7}, "Zn 3d": {"electrons_per_atom": 10.0, "centre_eV": -7.78, "lower_mark_eV": -7.8, "upper_mark_eV": -7.7}}, "states_at_the_fermi_level_per_eV_per_atom": 0.36, "mean_states_per_eV_per_atom_in_ranges_from_the_fermi_level": {"−1.5 to 0 eV": 0.33, "−0.3 to 0 eV": 0.33, "0 to 0.3 eV": 0.35, "0 to 1.5 eV": 0.37}, "shares_at_the_fermi_level_percent": {"Cu 3d": 2, "the rest": 98}, "states_at_the_fermi_level_per_eV_per_atom_of_its_element": {"Cu 3d": 0.06, "Zn 3d": 0.005}}, "structure": {"cell": {"a": 4.522, "c": 15.166}, "sites": [["Mg", "4e", 0, 0, 0.2493], ["Mg", "8g", 0, 0.5, 0.1045], ["Cu", "2a", 0, 0, 0], ["Zn", "2b", 0, 0, 0.5]], "relaxed_in": "r²SCAN", "starting_structure": "a calculated one from the Alexandria database"}, "ground_state": {"method": "r²SCAN", "program": "our DFT code", "energy_above_hull_meV_per_atom": 56, "magnetic_order": "none"}, "notes_on_the_results": {"notes": ["Within 1.5 eV of the Fermi level the density of states, per eV and atom and averaged over about 0.1 eV, is highest (0.45) at +1.40 eV. Within 1.5 eV of the Fermi level it is lowest (0.30) at −0.35 eV.", "The rest of the states lies in shells that aren't named, such as most elements' outer s, or in no orbital, as between the atoms. At the Fermi level it is so large that the named shells are a poor description. Most metals' empty p shells aren't projected on, so their neighbours' counts and shares take in part of that weight."]}, "run_times": {"this_property": ["Our DFT code, r²SCAN single point with density of states (8 atoms, 8×8×8 k-mesh, 15×15×15 k-mesh for the density of states): 15 s on 16 vCPUs (AMD EPYC)."]}}